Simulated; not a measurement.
{"formula": "BaTiO3", "space_group": "P4mm", "property": "a dopant's or impurity's charge states, levels and formation energy", "of": {"defect": "Ca on Ti's site"}, "series": ["Guests on Ti's site in BaTiO3 (P4mm)", "Ca on Ti's site in different crystals"], "results": {"r²SCAN": {"method": {"name": "r²SCAN supercell at one k-point, searched from several starting structures in PBEsol, corrected for its size, and set against HSE06's band edges, with the energies of the states that are stable or nearly so from a larger supercell of 130 atoms", "program": "VASP 6.6.1 for the supercells and the alignment of the band edges, and our DFT code for the host's permittivities, gap in HSE06 and competing phases, with our own scripts for the search, the relaxations and the size correction", "known_error": "As it's run here, against 16 measured levels of s and p elements on a site (12 in Si or Ge), this method was 0.09 eV off on average, or 7% of the gap (34% at worst), where guessing mid-gap is 31% off. That passed our mark. It gave no value for 2 more. The tests of the method as it's run here weren't blind: the calculation, and our rules for which values count, were refined after results on those cases had been seen, though nothing was fitted to them. Localised holes have come out as much as 0.8 eV too deep, which for Zn in Ga₂O₃ was 108% of the measured depth. Formation energies were checked only for 8 interstitial 3d metals in Si, and were 0.43 eV (16%) from measured ones on average, and mostly too low.", "formation_energies": "They are VASP's, all lowered by 0.01 eV, which is our DFT code's difference from it on single points at a charge of −2, each with its own elements. That is because VASP's PAW files here are lighter. At a charge of 0 the shifted energy still lies about 0.13 eV above our DFT code's."}, "values": {"host_band_gap_in_HSE06_eV": 3.31, "stable_charges": [0, -1, -2], "further_charges_may_be_stable": true, "transition_levels": [{"charges": "0/-1", "rests_on": "the carrier's orbital in the distorted cell without it, which avoids self-interaction", "above_valence_band_eV": 0.28, "below_conduction_band_eV": 3.03}, {"charges": "-1/-2", "rests_on": "the carrier's orbital in the distorted cell without it, which avoids self-interaction", "above_valence_band_eV": 0.45, "below_conduction_band_eV": 2.85, "kind": "hole localised at the defect"}], "formation_energy_with_fermi_level_at_valence_band_top_eV": {"0": 2.64, "-1": 2.92, "-2": 3.37}, "formation_energy_with_fermi_level_in_mid_gap_eV": 0.06, "growth_for_these_energies": {"favours_the_defect": "most", "chemical_potentials_from_elements_at_0_K_eV": {"Ca": -5.31, "Ti": -8.88}, "in_equilibrium_with": ["O₂ gas at 1000 K and 1 bar", "solid CaO from the Materials Project", "solid Ba₂TiO₄ from the Materials Project"]}, "unpaired_electrons": {"0": 0, "-1": 1, "-2": 0}, "capture_of_a_carrier": {"charge_before": -1, "captures": "electron", "zero_phonon_line_eV": 2.85, "relaxation_energy_eV": 1.02, "mean_phonon_energy_meV": 57, "huang_rhys_factor": 17.9, "classical_barrier_to_nonradiative_capture_eV": 0.82, "emission_peak_if_radiative_eV": 1.83, "emission_width_at_300_K_eV": 0.63}}, "bader_charges": {"method": "Bader's partition of r²SCAN's density in our DFT code, on VASP's structures and spins, in units of e. They are usually much smaller than formal charges.", "by_the_cell's_charge": {"0": {"guest": 1.55, "atom_that_it_replaces": 2.3, "nearest_neighbours": [{"element": "O", "count": 6, "mean_charge": -1.19, "in_the_perfect_crystal": -1.29}]}, "−2": {"guest": 1.52, "atom_that_it_replaces": 2.3, "nearest_neighbours": [{"element": "O", "count": 6, "mean_charge": -1.3, "in_the_perfect_crystal": -1.29}]}}}, "second_code": {"method": "Our DFT code repeated the stable states in r²SCAN as single points on VASP's structures and spins, with its own PAW files and its own energies of the elements. It then searched each for a lower electronic state, with the spin free and the atoms held. The structures, the band edges, any change in a larger supercell and any hydrogen-like estimate are taken from the first calculation, so those aren't checked. For a localised carrier only the closed shell at its structure was repeated, since its energy is taken from that.", "levels_above_valence_band": {"(0/−1)": {"VASP_eV": 0.28, "dft_eV": 0.39, "difference_as_percent_of_the_gap": 3.2}, "(−1/−2)": {"VASP_eV": 0.45, "dft_eV": 0.48, "difference_as_percent_of_the_gap": 0.9}}, "formation_energy_from_the_elements_in_mid_gap": {"VASP_eV": 3.64, "dft_eV": 3.63, "difference_as_percent": -0.4}, "search_by_charge": {"0": "It found no state more than 0.05 eV lower.", "−2": "It found no state more than 0.05 eV lower."}}}, "HSE06": {"method": {"name": "HSE06 supercell at one k-point, with the atoms relaxed from where r²SCAN left them after a search in PBEsol, and corrected for its size, with r²SCAN's changes of energy in a larger supercell of 130 atoms", "program": "Our DFT code, after the semilocal runs in VASP 6.6.1, with our own scripts for the search, the relaxations and the size correction", "known_error": "As it's run here, against 18 measured levels of s and p elements on a site (13 in Si or Ge), this method was 0.08 eV off on average, or 9% of the gap (36% at worst), and mostly too high, where guessing mid-gap is 32% off. That passed our mark. The tests of the method as it's run here weren't blind: the calculation, and our rules for which values count, were refined after results on those cases had been seen, though nothing was fitted to them. It usually binds a localised hole less deeply than the study in r²SCAN does."}, "values": {"host_band_gap_eV": 3.35, "stable_charges": [0, -2], "further_charges_may_be_stable": true, "transition_levels": [{"charges": "0/-2", "rests_on": "a bond between the host's own O atoms, which the guest hardly binds or doesn't bind, in the structure that was found", "above_valence_band_eV": 0.5, "below_conduction_band_eV": 2.85}]}}, "DD-RSH-CAM": {"method": {"name": "DD-RSH-CAM supercell at one k-point, with the atoms relaxed from where r²SCAN left them after a search in PBEsol, and corrected for its size, with r²SCAN's changes of energy in a larger supercell of 130 atoms", "program": "Our DFT code, after the semilocal runs in VASP 6.6.1, with our own scripts for the search, the relaxations and the size correction", "known_error": "As it's run here, against 16 measured levels of s and p elements on a site (13 in Si or Ge), this method was 0.10 eV off on average, or 10% of the gap (42% at worst), and mostly too high, where guessing mid-gap is 31% off. That passed our mark. It gave no value for 2 more. The tests of the method as it's run here weren't blind: the calculation, and our rules for which values count, were refined after results on those cases had been seen, though nothing was fitted to them. Localised holes have come out over 1 eV too deep, which for Li in MgO is over 150% of the measured depth."}, "values": {"host_band_gap_eV": 4.31, "stable_charges": [0, -1, -2], "further_charges_may_be_stable": true, "transition_levels": [{"charges": "0/-1", "rests_on": "a bond between the host's own O atoms, which the guest hardly binds or doesn't bind, in the structure that was found", "above_valence_band_eV": 1.04, "below_conduction_band_eV": 3.27}, {"charges": "-1/-2", "above_valence_band_eV": 1.07, "below_conduction_band_eV": 3.24}], "capture_of_a_carrier": {"charge_before": -1, "captures": "electron", "zero_phonon_line_eV": 3.24, "relaxation_energy_eV": 1.25, "mean_phonon_energy_meV": 57, "huang_rhys_factor": 21.8, "classical_barrier_to_nonradiative_capture_eV": 0.8, "emission_peak_if_radiative_eV": 1.99, "emission_width_at_300_K_eV": 0.7}}}}, "formation_energy_from_the_elements_in_mid_gap": {"about": "The guest comes from its element at 0 K, and any atom that it replaces returns to its own, so no compound limits their chemical potentials. The Fermi level is in the middle of HSE06's gap, and each method has its own lowest charge there. The elements have r²SCAN's structures and magnetic orders in each method, but for weak moments and moves worth under 0.05 eV, and any change that r²SCAN found in a larger supercell is added in each. Unless it's noted otherwise, the r²SCAN and rev-vdW-DF2 values are VASP's, shifted by our DFT code's difference from it on single points in r²SCAN. The HSE06 value comes from the same code and supercells as its levels, with no dispersion forces. The rev-vdW-DF2 value comes from single points in VASP on r²SCAN's structures and spins, at each charge within 0.5 eV of the lowest in r²SCAN. HSE06's and rev-vdW-DF2's formation energies haven't been checked against measurements. HSE06's value rests on elemental Ti, and a hybrid is poorly suited to a metal with partly filled d bands.", "r²SCAN": {"program": "VASP, shifted towards our DFT code", "charge": -2, "energy_eV": 3.63}, "HSE06": {"program": "our DFT code", "charge": -2, "energy_eV": 3.52, "by_charge_with_fermi_level_at_valence_band_top_eV": {"0": 5.86, "−2": 6.86}}, "rev-vdW-DF2": {"program": "VASP, shifted towards our DFT code", "charge": -2, "energy_eV": 3.33}, "agreement": {"on_the_sign": "they agree", "spread_eV": 0.3, "spread_as_percent_of_the_mean_size": 9}}, "explaining_quantities": {"about": "These are for the first supercell, and the charges that came out stable, except those whose energy is only an estimate. Each functional relaxes from the last one's structure, and stops once it's predicted to gain under 8 meV more (16 in r²SCAN, after its first step), so distances may be a few hundredths of an Å off its own minimum, or still the last one's. One k-point can split bonds that should be equal, by as much as 6% for a soft centre in a narrow gap, and so a splitting of that size doesn't show a real distortion. A guest's move off its site may be false too. Orbitals are Kohn–Sham ones at the supercell's one k-point, which misses the band edges, and count from that functional's own valence-band top with no correction for the cell's charge, so they aren't transition levels. The nearest atoms needn't all be bonded.", "host_band_edges_on_r²SCAN's_structure_with_the_mean_potentials_aligned": {"r²SCAN": {"valence_band_top_eV": 0.0, "conduction_band_bottom_eV": 2.18}, "HSE06": {"valence_band_top_eV": -0.72, "conduction_band_bottom_eV": 2.58}}, "r²SCAN": {"moments_and_shares": "within VASP's atomic spheres", "nearest_atoms_of_the_replaced_atom_Å": {"O": [1.85, 1.99, 1.99, 1.99, 2.0, 2.27]}, "by_charge": {"0": {"nearest_atoms_Å": {"O": [2.19, 2.19, 2.23, 2.25, 2.27, 2.39]}, "guest_off_its_site_Å": 0.19, "largest_move_of_a_host_atom_Å": 0.75, "the_cell's_moment_μB": 0, "highest_filled_orbital": {"eV": -0.24, "percent_on_the_guest": 0}, "lowest_empty_orbital": {"eV": 2.68, "percent_on_the_guest": 0}}, "-1": {"nearest_atoms_Å": {"O": [2.18, 2.19, 2.19, 2.22, 2.25, 2.28]}, "guest_off_its_site_Å": 0.09, "largest_move_of_a_host_atom_Å": 0.32, "percent_of_the_trapped_carrier_on_the_guest": 1}, "-2": {"nearest_atoms_Å": {"O": [2.19, 2.19, 2.26, 2.28]}, "guest_off_its_site_Å": 0.09, "largest_move_of_a_host_atom_Å": 0.32, "the_cell's_moment_μB": 0, "highest_filled_orbital": {"eV": -0.28, "percent_on_the_guest": 0}, "lowest_empty_orbital": {"eV": 2.69, "percent_on_the_guest": 0}}}}, "HSE06": {"moments_and_shares": "Hirshfeld's and Voronoi's, in our DFT code", "nearest_atoms_of_the_replaced_atom_Å": {"O": [1.8, 1.98, 1.99, 2.0, 2.0]}, "by_charge": {"0": {"nearest_atoms_Å": {"O": [2.23, 2.25, 2.28, 2.41]}, "guest_off_its_site_Å": 0.19, "largest_move_of_a_host_atom_Å": 0.76, "the_cell's_moment_μB": 0, "highest_filled_orbital": {"eV": -0.28, "percent_on_the_guest": 0}, "lowest_empty_orbital": {"eV": 3.94, "percent_on_the_guest": 0}}, "-2": {"nearest_atoms_Å": {"O": [2.21, 2.21, 2.25, 2.3]}, "guest_off_its_site_Å": 0.09, "largest_move_of_a_host_atom_Å": 0.35, "the_cell's_moment_μB": 0, "highest_filled_orbital": {"eV": -0.32, "percent_on_the_guest": 0}, "lowest_empty_orbital": {"eV": 3.89, "percent_on_the_guest": 0}}}}, "DD-RSH-CAM": {"moments_and_shares": "Hirshfeld's and Voronoi's, in our DFT code", "nearest_atoms_of_the_replaced_atom_Å": {"O": [1.78, 1.98, 1.99, 2.0, 2.01]}, "by_charge": {"0": {"nearest_atoms_Å": {"O": [2.21, 2.22, 2.26, 2.29, 2.42]}, "guest_off_its_site_Å": 0.2, "largest_move_of_a_host_atom_Å": 0.77, "the_cell's_moment_μB": 0, "highest_filled_orbital": {"eV": -0.27, "percent_on_the_guest": 0}, "lowest_empty_orbital": {"eV": 4.93, "percent_on_the_guest": 0}}, "-1": {"nearest_atoms_Å": {"O": [2.21, 2.21, 2.23, 2.25, 2.26, 2.31]}, "guest_off_its_site_Å": 0.1, "largest_move_of_a_host_atom_Å": 0.38, "the_cell's_moment_μB": 1, "moment_on_the_guest_μB": 0.0, "highest_filled_orbital": {"eV": -0.41, "percent_on_the_guest": 0}, "lowest_empty_orbital": {"eV": 2.73, "percent_on_the_guest": 0}}, "-2": {"nearest_atoms_Å": {"O": [2.21, 2.21, 2.21, 2.22, 2.26, 2.3]}, "guest_off_its_site_Å": 0.1, "largest_move_of_a_host_atom_Å": 0.38, "the_cell's_moment_μB": 0, "highest_filled_orbital": {"eV": -0.33, "percent_on_the_guest": 0}, "lowest_empty_orbital": {"eV": 4.87, "percent_on_the_guest": 0}}}}}, "structure": {"host": {"relaxed_in": "r²SCAN", "relaxed_by": "our DFT code", "cell": {"a": 3.972, "c": 4.113}, "sites": [["Ba", "1a", 0, 0, 0], ["Ti", "1b", 0.5, 0.5, 0.4818], ["O", "1b", 0.5, 0.5, 0.0394], ["O", "2c", 0.5, 0, 0.5223]], "starting_structure": "a measured one from the Crystallography Open Database"}, "defect_in_r²SCAN": {"supercell_vectors_Å": [[-3.972, -7.944, -4.113], [3.972, -7.944, 4.113], [-7.944, 3.972, 4.113]], "the_16_nearest_atoms_from_the_guest_by_charge_Å": {"0": [["O", 0.05, 2.18, -0.1], ["O", 0.07, -2.19, -0.02], ["O", 2.23, -0.02, -0.02], ["O", 0.1, -0.01, 2.24], ["O", 0.02, 0.0, -2.27], ["O", -2.31, 0.0, 0.61], ["Ba", 2.05, -1.98, 1.99], ["Ba", 2.06, 1.98, 1.99], ["Ba", -1.84, -2.11, 2.09], ["Ba", -1.86, 2.1, 2.11], ["Ba", -1.91, -2.02, -2.15], ["Ba", 2.06, 1.96, -2.09], ["Ba", -1.92, 2.04, -2.17], ["Ba", 2.07, -1.96, -2.11], ["O", -3.42, -0.02, 1.64], ["Ti", 0.03, 4.0, 0.08]], "-1": [["O", -0.03, 2.18, 0.09], ["O", 0.05, -2.19, 0.07], ["O", -2.19, -0.02, 0.07], ["O", 2.21, 0.18, 0.06], ["O", 0.01, -0.02, -2.25], ["O", -0.01, -0.02, 2.28], ["Ba", -1.97, 1.97, 2.02], ["Ba", -2.0, 1.97, -2.06], ["Ba", 1.97, 1.98, -2.08], ["Ba", 1.97, -2.0, 2.06], ["Ba", -2.01, -1.98, -2.05], ["Ba", 1.96, -2.0, -2.09], ["Ba", 1.96, 2.0, 2.09], ["Ba", -2.0, -2.01, 2.05], ["Ti", -0.02, 3.99, -0.09], ["Ti", -4.0, -0.01, -0.08]], "-2": [["O", -2.19, 0.02, 0.08], ["O", 0.0, -2.19, 0.07], ["O", 2.2, 0.0, 0.06], ["O", 0.01, 2.2, 0.07], ["O", 0.0, 0.0, -2.26], ["O", 0.0, -0.01, 2.28], ["Ba", 1.98, -1.98, 2.03], ["Ba", 1.97, 2.0, 2.03], ["Ba", -1.96, 2.0, 2.05], ["Ba", -1.98, -1.99, 2.04], ["Ba", -1.99, -1.97, -2.07], ["Ba", 1.98, -1.97, -2.07], ["Ba", -1.98, 1.98, -2.07], ["Ba", 1.99, 1.98, -2.07], ["Ti", -3.99, 0.01, -0.1], ["Ti", 0.02, -4.0, -0.1]]}}}, "notes": {"on all the methods": ["By its imaginary polar vibration the perfect crystal would distort at 0 K, and these numbers are for the undistorted form.", "Charges from 0 to −2 were calculated, in a supercell of 60 atoms whose images lie 9.8 Å apart. There, at one mean-value k-point, away from Γ, VASP relaxed 25 defect structures with PBEsol, and then, with r²SCAN, the best at each charge that the defect held. A relaxation stops, often at its first step in the second functional, once it is predicted to gain under 4 meV more in the first or 8 meV in the second (16 after its first step), and that gain is counted. One that runs out of steps may have up to 50 meV left. The size correction (after Kumagai and Oba) uses a static permittivity taken as 21 to over 200 by axis. In our DFT code's perturbation theory with r²SCAN a polar vibration is imaginary, at 130i cm⁻¹, so the crystal has no static permittivity of its own, and that vibration is taken as real and very soft. Of the structures in PBEsol, 4 began from random distortions, at a charge of −2. Where PBEsol left other forms near the best there, the lowest few were relaxed in r²SCAN too. Last, at 0, seven in PBEsol began with two of the host's O atoms joined, which led to a lower state at a charge of 0. That stage, with its finds carried to nearby charges, lowered the first supercell's own state by 1.21 eV at 0.", "No run was made at a positive charge, since the search stops where PBEsol shows no level of the defect's own for more holes, so such a state isn't ruled out.", "This Ca has no valence electron left to give once the defect's charge is −2, so at 0 the further holes are on the host's atoms.", "Only the nearest neighbours are listed, so longer bonds may be left out.", "Every value leaves out spin–orbit coupling, which in r²SCAN hardly changes the host's gap.", "The host was relaxed with its symmetry kept. On a coarser k-mesh that both codes took, VASP's gap with the supercell's PAW files differs from our DFT code's in HSE06 by −0.095 eV (−2.9%), and in DD-RSH-CAM by −0.104 eV (−2.4%). The conduction-band bottom is set by our DFT code's gap, so depths below it from VASP's cells would change by as much against VASP's own.", "DD-RSH-CAM's share of exact exchange comes from the electronic permittivity in r²SCAN, and wasn't made self-consistent. Fitted to the screening in the random-phase approximation on r²SCAN's bands, its inverse range is 1.45 Å⁻¹.", "The search can still miss a lower structure. In 91 settled defects of a random sample, twelve further random starting structures at each charge that they held lowered the least energy at some Fermi level by over 0.1 eV in 11, in r²SCAN's first supercell. The median of those falls was 0.4 eV (17% of the gap), and the largest 1.9 eV. Counting unstable charges too, 27 of 424 states fell by over 0.1 eV. This record's values include no such further random structures.", "To scale any error here, 0.1 eV is 3% of this crystal's gap in HSE06. The tests and other runs of ours that the methods' notes cite mostly used earlier builds of the programs."], "on r²SCAN": ["Aligned by the mean electrostatic potential, HSE06's valence-band top lies 0.73 eV below r²SCAN's, and its conduction-band bottom 0.40 eV above r²SCAN's, whose gap is 2.18 eV with the supercell's settings. Unless it is said below, a deep level stays put while those edges move, so its depth changes by that edge's shift.", "With r²SCAN, VASP also relaxed the states that are stable or nearly so in a larger supercell, of 130 atoms whose images lie 12.6 Å apart, and corrected them likewise. That changed their energies by +0.15 eV at 0, −0.03 eV at −1 with the hole trapped and +0.08 eV at −2. The results include those changes, while the structures are the first cell's. Any other charge takes the change of the nearest one that was repeated without a trapped carrier. Counting from the valence-band top, the first cell alone gave (0/−2) at 0.40 eV. A still larger cell might move (0/−1) and (−1/−2) by up to as much again, either way.", "At the level (−1/−2) the hole is localised on a pair of O that were 2.70 Å apart. Its energy is taken from the orbital that it empties, in the distorted cell with that orbital filled, since r²SCAN would spread it out, and moves with the valence-band top from r²SCAN to HSE06.", "At a charge of −2, it has 6 O at 2.19 to 2.28 Å, where Ti had 6 O at 1.82 to 2.29 Å. At a charge of 0, it has 6 O at 2.19 to 2.39 Å, where Ti had 6 O at 1.82 to 2.29 Å, and 2 O atoms have moved 0.7 to 0.8 Å off their sites, and two O have formed a bond of 1.52 Å. At a charge of −1 the defect has the localised hole. It is shared by two O, which close from 2.70 to 2.43 Å and hold 51% and 28% of its orbital.", "At a charge of −1 the defect can capture an electron from the conduction-band bottom, which frees 2.85 eV. The atoms then move, by 2.1 amu^½ Å in mass-weighted distance, and give 1.02 eV to phonons, so the emission peaks at 1.83 eV. That relaxation includes its change of +0.09 eV from the first supercell to the larger one in r²SCAN, since that cell changed the two charges' energies unequally. Of the first supercell's 0.93 eV, 0.21 eV is the correction for the cell's size, mostly for the ions' polarisation beyond it. The motion and its forces are only those within the cell. By the forces that set off that motion, the phonons' mean energy is 57 meV, and so the Huang–Rhys factor is 18. That makes the band 0.57 eV wide at half its height in the cold, and 0.63 eV at 300 K. The two states' parabolas cross 0.82 eV up, which is the classical barrier to capture without light. Any error in HSE06's gap passes into these energies. Stiff modes rule the phonons' mean energy, so the Huang–Rhys factor is a lower bound. In our tests of an earlier version of this method in GaN, emission peaks were 0.15 to 0.9 eV too low, or 4 to 26% of its gap.", "By this method a hole also traps itself in the perfect crystal, by perhaps 0.20 eV, so no more than the rest of its depth binds it to the defect.", "O₂ is taken as no richer than at 1000 K and 1 bar, and all else is at 0 K. With the Fermi level less than 1.62 eV below the conduction-band bottom its energy is below zero, so it would form until it had pushed the Fermi level back.", "The charge −1 is stable by only 0.09 eV, which is within this method's error, so it may not be stable at all. In such a compound of Ti, HSE06's gap may be too wide as well as too narrow, and the levels' depths err with it. The edges' error also passes into the formation energies of charged states, and of those with a shallow or localised carrier.", "The chemical potentials rest on energies at 0 K in r²SCAN, by our DFT code, of the elements, the host and any competing phases, each relaxed within its symmetry and searched for lower magnetic states in small cells. Those phases were picked from lists of known and predicted crystals by earlier calculations and learned potentials' estimates, so one may have been missed. Unmeasured cells that seem to be only the host with a little of the guest weren't counted.", "Between the charges 0 and −2 this Ca's Bader charge changes by only 0.03 e, so the carriers that make that difference probably lie mostly on the host's atoms."], "on HSE06": ["Our DFT code then relaxed the perfect cell and three of the defect's structures in HSE06, on the same lattice. The perfect cell's atoms moved by up to 0.03 Å, which gained 0.16 eV, and the defect's structures were given the same moves beforehand. The valence-band top and the gap of 3.35 eV are HSE06's by our DFT code for the crystal's own cell, whose atoms were relaxed likewise, but on a k-mesh and with its symmetry kept. That widened the gap by 0.04 eV.", "At each structure's end our DFT code searched for a lower electronic state, with the net spin free. The atoms were held in that search, so it can miss a state that is lower only once they have moved. For the states that count it found none more than 0.03 eV lower.", "With r²SCAN, VASP also relaxed the states that are stable or nearly so in a larger supercell, of 130 atoms whose images lie 12.6 Å apart, and corrected them likewise. That changed their energies by +0.15 eV at 0, −0.03 eV at −1 and +0.08 eV at −2. HSE06 wasn't run in that cell, and its energies at those charges are given the same changes. A still larger cell might move a level by up to as much again, either way. Any other charge takes the change of the nearest one that was repeated without a trapped carrier. Where its own hole is spread and not trapped, that state takes the change of the one without it.", "As the Fermi level rises through the gap, the defect's charge goes from 0 to −2. (0/−2) lies 0.50 eV above the valence-band top and 2.85 eV below the conduction-band bottom. It takes more than one electron at once (negative U), and there the charge −1 lies 0.12 eV higher. No positive state was found to be stable in the gap.", "Counting from the valence-band top, the study from r²SCAN's energies, in HSE06's gap of 3.31 eV on r²SCAN's structure, has (0/−1) at 0.28 eV; (−1/−2) at 0.45 eV. That study's energy at a charge of −1 isn't plain r²SCAN's, whose self-interaction tends to spread a carrier. The trapped hole's energy is taken from its orbital, as calculated in the same structure without that carrier.", "At a charge of −2, it has 6 O at 2.20 to 2.30 Å, where Ti had 6 O at 1.77 to 2.34 Å. At a charge of 0, it has 6 O at 2.20 to 2.41 Å, where Ti had 6 O at 1.77 to 2.34 Å, and 2 O atoms have moved 0.7 to 0.8 Å off their sites, and two O have formed a bond of 1.46 Å.", "The defect's own relaxation in HSE06 gained 0.24 eV at 0, 0.09 eV at −1 and 0.08 eV at −2. With self-interaction taken out, the study in r²SCAN traps a hole 0.45 eV from the valence-band top, at a charge of −1. Methods can differ by half an eV or more on such a carrier, even on one structure.", "The following capture's numbers are only for information, and aren't settled, since one of its two states isn't counted as stable. At a charge of 0 the defect can capture an electron from the conduction-band bottom, which frees 2.72 eV. Its luminescence isn't settled, since with the atoms held the charge of −1 didn't stay on the defect, so these numbers are only for information. The atoms then move, by 6.7 amu^½ Å in mass-weighted distance, and give 3.10 eV to phonons, which is more than that, so it gives off no light. Of that relaxation, 0.16 eV is the correction for the cell's size, mostly for the ions' polarisation beyond it. The motion and its forces are only those within the cell. By the forces that set off that motion, the phonons' mean energy is 11 meV, and so the Huang–Rhys factor is 285. The two states' parabolas cross 0.01 eV up, which is the classical barrier to capture without light. Any error in HSE06's gap passes into these energies. This capture is at the level (0/−1), 0.62 eV above the valence-band top and 2.72 eV below the conduction-band bottom. That isn't among the levels above, since the state at a charge of −1 misses being stable by 0.12 eV where it comes nearest. In that state, with one unpaired electron and 60% of the atoms' spin on one O, it has 6 O at 2.20 to 2.30 Å, where Ti had 6 O at 1.77 to 2.34 Å.", "In such a compound of Ti, HSE06's gap may be too wide as well as too narrow, and the levels' depths err with it.", "At a charge of 0, some of the holes are in a bond between the host's own O atoms. In HSE06 the lowest such bond that we found in the perfect crystal, calculated likewise, has its own level (+2/0) 0.46 eV above the valence-band top. The defect's state in HSE06 lies only 0.08 eV lower than it would with such holes in such bonds far away, so the level (0/−2) is nearly the host's own."], "on DD-RSH-CAM": ["Our DFT code then relaxed the perfect cell and three of the defect's structures in DD-RSH-CAM, on the same lattice. The perfect cell's atoms moved by up to 0.04 Å, which gained 0.24 eV, and the defect's structures were given the same moves beforehand. The valence-band top and the gap of 4.31 eV are DD-RSH-CAM's by our DFT code for the crystal's own cell, whose atoms were relaxed likewise, but on a k-mesh and with its symmetry kept. That widened the gap by 0.05 eV. DD-RSH-CAM's share of exact exchange falls from 100% at short range to 18% at long range, which is the inverse of the crystal's electronic permittivity, and is half way between at 0.3 Å. Where a band edge is made of d levels whose shell isn't full, DD-RSH-CAM's gap can be far too wide: by 1 to 3 eV in the monoxides from MnO to NiO (Liu et al., 2020, J. Phys.: Condens. Matter 32, 015502). In our tests it is 0.7 eV too wide in TiO₂, whose shell is empty, and in LiCoO₂, whose cobalt has no moment, it is 6.5 eV where HSE06 gives 4.2.", "At each structure's end our DFT code searched for a lower electronic state, with the net spin free. The atoms were held in that search, so it can miss a state that is lower only once they have moved. For the states that count it found none more than 0.03 eV lower.", "With r²SCAN, VASP also relaxed the states that are stable or nearly so in a larger supercell, of 130 atoms whose images lie 12.6 Å apart, and corrected them likewise. That changed their energies by +0.15 eV at 0, −0.03 eV at −1 and +0.08 eV at −2. DD-RSH-CAM wasn't run in that cell, and its energies at those charges are given the same changes. A still larger cell might move a level by up to as much again, either way. Any other charge takes the change of the nearest one that was repeated without a trapped carrier. Where its own hole is spread and not trapped, that state takes the change of the one without it.", "As the Fermi level rises through the gap, the defect's charge goes from 0 to −1, then −2. (0/−1) lies 1.04 eV above the valence-band top and 3.27 eV below the conduction-band bottom. (−1/−2) lies 1.07 eV above the valence-band top and 3.24 eV below the conduction-band bottom. No positive state was found to be stable in the gap.", "Counting from the valence-band top, the study from r²SCAN's energies, in HSE06's gap of 3.3 eV, has (0/−1) at 0.28 eV; (−1/−2) at 0.45 eV. That puts (0/−1) 3.03 eV and (−1/−2) 2.85 eV below HSE06's conduction-band bottom. That study's energy at a charge of −1 isn't plain r²SCAN's, whose self-interaction tends to spread a carrier. The trapped hole's energy is taken from its orbital, as calculated in the same structure without that carrier.", "At a charge of −2, it has 6 O at 2.21 to 2.30 Å, where Ti had 6 O at 1.76 to 2.35 Å. At a charge of −1, with one unpaired electron and 71% of the atoms' spin on one O, it has 6 O at 2.21 to 2.31 Å, where Ti had 6 O at 1.76 to 2.35 Å. At a charge of 0, it has 6 O at 2.20 to 2.42 Å, where Ti had 6 O at 1.76 to 2.35 Å, and 2 O atoms have moved 0.7 to 0.8 Å off their sites, and two O have formed a bond of 1.45 Å.", "The defect's own relaxation in DD-RSH-CAM gained 0.43 eV at 0, 0.20 eV at −1 and 0.13 eV at −2. With self-interaction taken out, the study in r²SCAN traps a hole 0.45 eV from the valence-band top, at a charge of −1. Methods can differ by half an eV or more on such a carrier, even on one structure.", "At a charge of −1 the defect can capture an electron from the conduction-band bottom, which frees 3.24 eV. The atoms then move, by 2.5 amu^½ Å in mass-weighted distance, and give 1.25 eV to phonons, so the emission peaks at 1.99 eV. That relaxation includes its change of +0.09 eV from the first supercell to the larger one in r²SCAN, since that cell changed the two charges' energies unequally. Of the first supercell's 1.16 eV, 0.16 eV is the correction for the cell's size, mostly for the ions' polarisation beyond it. The motion and its forces are only those within the cell. By the forces that set off that motion, the phonons' mean energy is 57 meV, and so the Huang–Rhys factor is 22. That makes the band 0.63 eV wide at half its height in the cold, and 0.70 eV at 300 K. The two states' parabolas cross 0.80 eV up, which is the classical barrier to capture without light. Any error in DD-RSH-CAM's gap passes into these energies. Stiff modes rule the phonons' mean energy, so the Huang–Rhys factor is a lower bound. This hybrid's light, as it's calculated here, wasn't checked against measurement.", "The charge −1 is stable by only 0.02 eV, which is within this method's error, so it may not be stable at all.", "The search can miss holes that are trapped on separate anions, and the hybrid was given a further start for them only where its notes say so, on one choice of atoms. So a state with several holes may lie lower than any here, by some tenths of an eV or more, which would move or add levels on the valence band's side."]}, "run_times": ["HSE06 single point, with a search for lower states, in our DFT code, 2 runs (60 atoms): 219 to 285 s each on 8 vCPUs (AMD EPYC).", "HSE06 relaxation, with a search for lower states, in our DFT code, 4 runs (60 atoms): 163 to 568 s each on 8 vCPUs (AMD EPYC, Intel Xeon).", "HSE06 band edges of the host in our DFT code (5 atoms): 8 s on 16 vCPUs (AMD EPYC).", "HSE06 relaxation of the host's own cell in our DFT code (5 atoms): 14 s on 8 vCPUs (AMD EPYC).", "HSE06 band edges of the host in our DFT code (5 atoms): 40 s on 8 vCPUs (Intel Xeon).", "DD-RSH-CAM single point, with a search for lower states, in our DFT code, 2 runs (60 atoms): 339 to 439 s each on 8 vCPUs (AMD EPYC, Intel Xeon).", "DD-RSH-CAM relaxation, with a search for lower states, in our DFT code, 4 runs (60 atoms): 299 to 1,863 s each on 8 vCPUs (AMD EPYC, Intel Xeon).", "DD-RSH-CAM band edges of the host in our DFT code (5 atoms): 9 s on 16 vCPUs (AMD EPYC).", "DD-RSH-CAM relaxation of the host's own cell in our DFT code (5 atoms): 21 s on 8 vCPUs (AMD EPYC).", "DD-RSH-CAM band edges of the host in our DFT code (5 atoms): 21 s on 8 vCPUs (AMD EPYC).", "HSE06 single point of a reference in our DFT code, 2 runs (1 to 2 atoms): 13 to 37 s each on 8 vCPUs (AMD EPYC).", "r²SCAN single point, with a search for lower states, in our DFT code, 4 runs (60 atoms): 29 to 109 s each on 8 vCPUs (AMD EPYC, Intel Xeon).", "r²SCAN single point of a reference in our DFT code, 2 runs (1 to 2 atoms): 3 to 6 s each on 8 vCPUs (AMD EPYC)."]}